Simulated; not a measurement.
{"formula": "Ni5Ir", "space_group": "C2/m", "property": "magnetic moments under pressure", "method": {"name": "r²SCAN, from cells of slightly less and more volume with the shape and atoms relaxed, at 0 K", "program": "dft", "known_error": "In our tests of r²SCAN on three strongly magnetic metals, the net moment's fall with pressure was within 12% of the measured one in two of them, but three times too small in YFe₂, and in 29 crystals whose d ln m/d ln V was 1 or more, another meta-GGA found no magnetic order in half, and typically differed by a factor of two in the rest."}, "notes": ["Those differ slightly, which adds to the error of any difference between the runs, and can by itself fail a check.", "The values leave out spin–orbit coupling.", "The remaining notes are on the crystal's structure and ground state.", "The magnetic orders were compared without spin–orbit coupling, which is strong on Ir, and can change which is lowest.", "r²SCAN can give a metal moments that are too large, or that the real one lacks, and can choose the wrong order."], "values": {"log_moment_slope_with_log_volume": 0.68, "hydrostatic_bulk_modulus_GPa": 237}, "structure": {"cell": {"a": 7.957, "b": 3.57, "c": 5.031, "beta": 108.52}, "sites": [["Ni", "2a", 0, 0, 0], ["Ni", "4i", 0.3329, 0, 0.1612], ["Ni", "4i", 0.3339, 0, 0.6713], ["Ir", "2c", 0, 0, 0.5]], "relaxed_in": "r²SCAN", "starting_structure": "a calculated one from the Alexandria database"}, "ground_state": {"method": "r²SCAN", "program": "dft", "energy_above_hull_meV_per_atom": 15, "magnetic_order": "ferromagnetic"}, "notes_on_the_results": {"notes": ["With 2% less and more volume (steps of 0.02 in ln V), and the shape and atoms relaxed, in the same magnetic order, the pressure changes by +4.98 and −4.50 GPa, which is a bulk modulus of 237 GPa. Each 1% of volume changes a by 0.33%, b by 0.35% and c by 0.31%, and the angles too.", "The integral of the spin density's size, which is 0.95 μB per atom, changes by −1.35% when squeezed and by +1.37% when stretched, so d ln m/d ln V is 0.68. The net moment changes by −0.047 and +0.049 μB per formula unit."]}, "run_times": {"this_property": ["r²SCAN relaxation in a fixed cell, 8 runs (6 atoms, 1,470 k-points, spin-polarised): from 68 s (1 step) to 2.7 min (3 steps) on 16 vCPUs (AMD EPYC), summing to 16 min.", "r²SCAN relaxation in a fixed cell (6 atoms, 1,470 k-points, spin-polarised, 3 steps): 34 s on 16 vCPUs (AMD EPYC).", "Together these used 4.3 vCPU-hours."]}}